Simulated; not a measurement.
{"material": "amorphous Al₆₂Ba₃₈ oxynitride with 35% N", "family": "amorphous high-κ oxides", "design": {"base": "Al", "second": "Ba", "second_percent": 38, "third": null, "third_percent": 0, "fourth": null, "fourth_percent": 0, "nitrogen": 35}, "nominal_atomic_percent": {"Al": 29.32, "Ba": 17.97, "N": 18.45, "O": 34.27}, "method": "One cell of this glass, which learned potentials quenched from the melt and DFT then relaxed. One cell's values scatter about the glass's. Springs kept the hot anions from pairing. So fast a quench leaves more disorder than a real glass has, and the composition may really crystallise or unmix. VASP then calculated the cells in r²SCAN+rVV10 at one k-point, without spin. A cell counts as relaxed if no force is over 0.15 eV/Å. A learned potential proposes how the ions follow a strain or a field, and directions in which it slides are pinned. That can leave one cell's modulus a fifth too high. The moduli are Voigt's averages, an upper bound. Neighbours are counted within 1.32 times the cation's usual distance to its three nearest anions, and their means are over the cations. The mean bond length averages each kind of bond's median. The formation energy is from the elements' crystals and molecules, whose runs had their own cutoff and k-meshes, with no correction. The electrons' responses are plain r²SCAN's. The spectrum is of independent electrons on a finer mesh, with the empty bands raised by HSE06's shift. Tauc's line is fitted where α is 30,000 to 200,000 per cm, and no gap is given where it ends well below the cells' lowest transitions. The index is at 633 nm, from ε∞ in a finite field, with that spectrum's dispersion.", "check_against_measurements": {"summary": "Against measurements on dense films and bulk glasses of oxides and oxynitrides, this method's mean error, and its root-mean-square error in a change, were: density 1% low and 5% (45 cases); Young's modulus 18% low and 21% (29 cases); index 1% high and 3% (34 cases); dielectric constant κ 3% low and 37% (76 cases); Tauc gap 13% low and 23% (31 cases, and 1 with no value). Over amorphous materials of all sorts, they were 1% high and 2% for 50 bond lengths, and 1% high and 13% for 53 coordination numbers. No formation energy or thermal conductivity was compared.", "properties": {"density": {"bar": "met", "least_change_taken_as_resolved": "12%"}, "Young's modulus": {"bar": "missed, with an error in a change of 21% (23% among films), against a bar of 11% and 64% for predicting no change", "least_change_taken_as_resolved": "26%"}, "refractive index": {"bar": "missed, with an error in a change of 4.1% among films, against a bar of 3.5% and 19% for predicting no change", "least_change_taken_as_resolved": "7%"}, "dielectric constant κ": {"bar": "missed, with an error in a change of 37% (45% among films), against a bar of 15% and 90% for predicting no change", "least_change_taken_as_resolved": "57%"}, "Tauc gap": {"bar": "missed, with an error in a change of 23%, against a bar of 9% and 39% for predicting no change", "least_change_taken_as_resolved": "26%"}, "mean bond length": {"bar": "missed, with an error in a change of 2.7% among films, against a bar of 2% and 22% for predicting no change", "least_change_taken_as_resolved": "4%"}, "mean coordination number": {"bar": "missed, with an error in a change of 13% (15% among films), against a bar of 10% and 69% for predicting no change", "least_change_taken_as_resolved": "17%"}}}, "atoms_in_the_cell": {"Al": 28, "Ba": 18, "N": 18, "O": 33}, "density_g_per_cm3": 4.213, "youngs_modulus_gpa": 71.721, "mean_coordination": 5.152, "mean_bond_length_angstrom": 2.392, "formation_energy_ev_per_atom": -2.437, "bulk_modulus_gpa": 64.361, "shear_modulus_gpa": 27.285, "failures": [], "structure_from_the_learned_potential": {"cubic_cell_side_angstrom": 11.663, "positions_angstrom": {"Al": [[5.611, 3.118, 5.617], [1.91, 0.541, 9.865], [6.817, 7.69, 7.631], [4.887, 7.691, 9.369], [9.358, 1.569, 0.347], [2.427, 3.487, 10.72], [4.18, 4.048, 3.722], [6.366, 6.123, 4.461], [6.892, 1.962, 7.467], [0.427, 2.793, 0.734], [9.987, 2.169, 5.969], [2.48, 5.872, 8.635], [8.887, 6.132, 2.085], [1.117, 8.785, 7.618], [0.946, 9.514, 10.921], [6.504, 0.439, 1.163], [3.378, 7.592, 11.464], [5.479, 5.385, 7.627], [4.998, 0.931, 4.408], [7.729, 1.949, 10.224], [3.831, 10.62, 10.718], [9.606, 8.387, 6.368], [3.653, 6.876, 2.845], [3.054, 4.81, 1.628], [10.896, 1.089, 2.989], [9.286, 4.381, 11.118], [4.872, 1.353, 10.062], [9.373, 7.141, 4.209]], "Ba": [[8.454, 11.417, 4.871], [3.137, 2.873, 7.648], [5.042, 9.642, 2.665], [10.433, 7.647, 9.305], [7.665, 3.072, 2.837], [7.023, 10.229, 10.185], [3.417, 7.279, 5.82], [1.146, 0.198, 5.72], [3.163, 1.335, 1.688], [0.23, 6.243, 0.492], [0.084, 4.353, 4.194], [10.402, 11.06, 8.611], [9.595, 9.749, 1.706], [0.604, 8.829, 4.028], [11.132, 2.922, 9.053], [8.728, 4.954, 7.522], [4.429, 10.827, 7.069], [5.81, 4.786, 11.265]], "N": [[6.087, 1.337, 5.909], [3.633, 0.172, 9.324], [7.474, 1.806, 0.395], [3.86, 6.398, 1.073], [6.497, 1.211, 9.094], [8.386, 8.6, 7.706], [5.831, 4.399, 4.418], [1.719, 4.109, 0.649], [9.894, 2.141, 4.135], [4.1, 2.96, 10.337], [2.83, 5.3, 3.489], [4.551, 8.939, 10.777], [3.709, 5.312, 7.417], [10.357, 3.144, 0.306], [5.893, 0.706, 2.858], [10.464, 6.854, 2.678], [7.903, 6.293, 3.545], [6.261, 6.442, 8.972]], "O": [[0.624, 1.999, 2.308], [9.913, 6.677, 5.834], [6.418, 6.46, 6.302], [8.399, 5.344, 0.654], [10.259, 5.387, 10.056], [3.78, 11.366, 4.589], [9.296, 1.004, 10.277], [10.326, 0.495, 6.441], [1.39, 7.077, 7.934], [3.988, 2.556, 4.773], [2.82, 8.371, 3.167], [5.295, 8.642, 7.889], [5.001, 0.15, 11.599], [11.423, 11.172, 3.635], [4.293, 3.563, 2.002], [1.725, 4.407, 9.34], [5.146, 7.23, 3.813], [3.458, 6.711, 9.876], [1.742, 8.163, 11.641], [8.169, 3.643, 9.942], [2.059, 10.907, 11.233], [7.229, 10.46, 1.007], [11.106, 3.43, 6.501], [11.164, 9.003, 6.897], [9.265, 8.89, 4.657], [0.944, 0.856, 8.45], [8.543, 2.435, 7.041], [9.907, 0.544, 1.62], [2.163, 9.516, 6.45], [1.353, 1.929, 10.951], [0.919, 9.559, 9.168], [10.894, 9.336, 11.27], [6.064, 3.682, 7.287]]}}, "structure_relaxed_by_dft": {"cubic_cell_side_angstrom": 11.646, "positions_angstrom": {"Al": [[5.63, 3.131, 5.618], [1.893, 0.536, 9.855], [6.778, 7.686, 7.621], [4.86, 7.676, 9.36], [9.337, 1.584, 0.349], [2.409, 3.481, 10.703], [4.185, 4.057, 3.734], [6.358, 6.134, 4.458], [6.962, 1.987, 7.434], [0.43, 2.763, 0.734], [10.015, 2.11, 5.95], [2.461, 5.859, 8.619], [8.887, 6.116, 2.093], [1.113, 8.788, 7.614], [0.931, 9.521, 10.911], [6.512, 0.438, 1.14], [3.353, 7.59, 11.444], [5.437, 5.365, 7.615], [5.036, 0.947, 4.398], [7.718, 1.951, 10.193], [3.831, 10.61, 10.698], [9.574, 8.372, 6.38], [3.63, 6.876, 2.844], [3.055, 4.807, 1.634], [10.86, 1.087, 2.982], [9.275, 4.384, 11.107], [4.872, 1.356, 10.012], [9.369, 7.097, 4.23]], "Ba": [[8.411, 11.395, 4.719], [2.998, 2.859, 7.554], [4.996, 9.671, 2.662], [10.444, 7.654, 9.312], [7.63, 3.091, 2.824], [7.033, 10.175, 10.181], [3.47, 7.34, 5.836], [1.061, 0.253, 5.749], [3.216, 1.366, 1.654], [0.244, 6.201, 0.503], [0.153, 4.279, 4.148], [10.329, 11.031, 8.602], [9.609, 9.725, 1.725], [0.575, 8.811, 4.074], [11.097, 2.917, 9.004], [8.631, 5.034, 7.618], [4.434, 10.845, 7.054], [5.788, 4.761, 11.274]], "N": [[6.171, 1.368, 5.863], [3.62, 0.177, 9.304], [7.454, 1.821, 0.374], [3.822, 6.398, 1.071], [6.503, 1.208, 9.044], [8.361, 8.569, 7.735], [5.827, 4.414, 4.424], [1.729, 4.072, 0.673], [9.848, 2.145, 4.122], [4.082, 2.949, 10.33], [2.823, 5.291, 3.488], [4.54, 8.921, 10.761], [3.668, 5.282, 7.379], [10.346, 3.154, 0.323], [5.895, 0.734, 2.826], [10.464, 6.828, 2.691], [7.903, 6.258, 3.551], [6.225, 6.429, 8.953]], "O": [[0.624, 1.966, 2.31], [9.887, 6.648, 5.868], [6.376, 6.474, 6.294], [8.393, 5.361, 0.647], [10.241, 5.387, 10.038], [3.842, 11.341, 4.583], [9.296, 1.032, 10.263], [10.191, 0.402, 6.398], [1.374, 7.074, 7.93], [4.016, 2.55, 4.782], [2.796, 8.369, 3.181], [5.256, 8.631, 7.876], [5.025, 0.144, 11.562], [11.346, 11.144, 3.634], [4.326, 3.593, 2.007], [1.698, 4.41, 9.342], [5.138, 7.237, 3.796], [3.436, 6.699, 9.858], [1.71, 8.149, 11.603], [8.153, 3.653, 9.933], [2.058, 10.899, 11.227], [7.233, 10.441, 1.017], [11.453, 3.065, 6.403], [11.14, 8.979, 6.899], [9.243, 8.848, 4.67], [0.9, 0.828, 8.457], [8.637, 2.531, 7.075], [9.85, 0.554, 1.631], [2.164, 9.52, 6.451], [1.33, 1.926, 10.924], [0.9, 9.557, 9.163], [10.855, 9.361, 11.249], [6.087, 3.689, 7.279]]}}, "run_times": ["melt and quench on the learned potential PET-MAD-S 1.6 (with VASP's single points, to correct its pressure), 6 runs (97 to 104 atoms): 5,938 to 6,591 s each on 4 vCPUs (AMD EPYC).", "r²SCAN+rVV10 relaxation in VASP, 6 runs (97 to 104 atoms): 393 to 1,399 s each on 16 vCPUs (AMD EPYC).", "r²SCAN response to a field in VASP, 4 runs (97 to 104 atoms): 1,141 to 2,497 s each on 16 vCPUs (AMD EPYC).", "r²SCAN+rVV10 force constants in VASP, 4 runs (97 to 104 atoms): 514 to 788 s each on 16 vCPUs (AMD EPYC, Intel Xeon).", "r²SCAN+rVV10 elastic constants in VASP, 6 runs (97 to 104 atoms): 823 to 1,585 s each on 16 vCPUs (AMD EPYC).", "HSE06 levels in VASP, 4 runs (97 to 104 atoms): 179 to 291 s each on 16 vCPUs (AMD EPYC).", "r²SCAN optical spectrum in VASP, 4 runs (97 to 104 atoms): 665 to 1,228 s each on 16 vCPUs (AMD EPYC, Intel Xeon)."]}